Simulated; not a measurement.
{"formula": "V2O5", "space_group": "Cc", "property": "orbital make-up of the electronic states", "method": {"name": "r²SCAN, with Löwdin's projections of the states", "program": "our DFT code", "known_error": "In our tests on 61 crystals, our DFT code and VASP agreed within 0.05 eV on a centre and 1 point on a share nine times in ten, but another choice of orbitals often changes a share by 10 to 60% of itself, and typically moves a centre by 0.1 eV, or by 0.3 for an early metal's d and 0.7 for a metal's p."}, "notes": ["Our DFT code projects the states on free atoms' orbitals, made orthogonal by Löwdin's method, and our own script averages over energy, so counts and shares are approximate.", "A shell's centre is the mean energy of the middle 80% of its filled states, over all its element's atoms, and its marks are the means around their 10% and 90% points. Its count includes its share of the bonds, so a formally empty shell has one too.", "What a shell has below the lowest energy that is counted, as in the 2s bands of N, O and F, is left out, so its count can be short.", "Energies are from the valence-band top, and states are counted down to −12 eV. A shell may have gaps between its marks, so its centre is a mean and needn't be a level. Weight in a distant band can pull a mark far out, and the centre too.", "The shares of the highest filled and the lowest empty state are means over any states that are degenerate with them. Those within 0.3 eV can differ, since a flatter band nearby can outweigh that state.", "The rest of the states lies in shells that aren't named, such as most elements' outer s, or in no orbital, as between the atoms. Most metals' empty p shells aren't projected on, so their neighbours' counts and shares take in part of that weight.", "The remaining notes are on the crystal's structure and ground state.", "The gap in r²SCAN is typically 20 to 30% too narrow, by our tests."], "caution": "The crystal's structure or ground state is in some doubt; see the notes after the results.", "values": {"filled_shells": {"V 3d": {"electrons_per_atom": 2.9, "centre_eV": -3.41, "lower_mark_eV": -4.6, "upper_mark_eV": -1.7}, "O 2p": {"electrons_per_atom": 4.7, "centre_eV": -2.37, "lower_mark_eV": -4.3, "upper_mark_eV": -0.5}}, "shares_within_0.3_eV_of_the_valence_band_top_percent": {"O 2p": 96, "V 3d": 3, "the rest": 1}, "shares_within_0.3_eV_of_the_conduction_band_bottom_percent": {"V 3d": 87, "O 2p": 12, "the rest": 1}, "shares_of_the_highest_filled_state_percent": {"O 2p": 97, "V 3d": 2, "the rest": 1}, "shares_of_the_lowest_empty_state_percent": {"V 3d": 92, "O 2p": 7, "the rest": 1}}, "structure": {"cell": {"a": 7.603, "b": 7.31, "c": 7.568, "beta": 116.41}, "sites": [["V", "4a", 0, 0.1266, 0], ["V", "4a", 0.2024, 0.2708, 0.7061], ["O", "4a", 0.1191, 0.2632, 0.9038], ["O", "4a", 0.1623, -0.0197, 0.1732], ["O", "4a", 0.3306, 0.5039, 0.3222], ["O", "4a", 0.3906, 0.245, 0.6119], ["O", "4a", 0.5167, 0.1575, 0.0203]], "relaxed_in": "r²SCAN", "starting_structure": "a calculated one from the Open Quantum Materials Database"}, "ground_state": {"method": "r²SCAN", "program": "our DFT code", "energy_above_hull_meV_per_atom": 15, "magnetic_order": "none"}, "notes_on_the_results": {"notes": ["The remaining notes are on the crystal's structure and ground state.", "The crystal lies 15 meV per atom above another structure of this formula, one from our own calculations in space group P4/n."]}, "run_times": {"this_property": ["Our DFT code, r²SCAN single point with density of states (14 atoms, 100 k-points, 968-point k-mesh for the density of states): 35 s on 16 vCPUs (AMD EPYC)."]}}